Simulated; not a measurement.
{"material": "RuGa on 6H-SiC(0001)", "family": "contacts to silicon carbide", "design": {"semiconductor": "6H-SiC", "face": "(0001)", "contact": "RuGa"}, "name": "RuGa on 6H-SiC(0001)", "semiconductor": "6H-SiC", "semiconductor_face": "(0001)", "contact": "RuGa", "contact_structure": "relaxed from COD 1523920", "contact_space_group": "Pm-3m", "spin": "none, so any magnetic order is left out", "terminating_element": null, "segregated_element": null, "method": "Periodic cells of alternating semiconductor and contact, each with two interfaces and its own orientation of the contact, which takes the strain. The learned potential PET-MAD chose each cell's endings and arrangement. Our DFT code then relaxed all but the semiconductor's middle in r²SCAN (PAW, 480 eV). A barrier joins r²SCAN's Fermi level to the bulk's HSE06 band edges through the electrostatic potential in that middle, with spin–orbit coupling in the valence edge. It is the named face's, and the interface energy is the mean of that face's and the opposite one's. The interface energy is against the bulk semiconductor and the strained contact, whose strain energy is the learned potential's, at the chemical potentials given, which are in the middle of any range that is left free, and against the pure element for any added atoms. That with no reservoir has each cell at the potentials that favour it least, of those that the two crystals allow. A relaxation has settled once its forces are under 0.12 eV/Å and the next step promises under 0.03 eV, or once they are under 0.35 eV/Å and two steps have gained under 0.03 eV.", "check_against_measurements": {"summary": "This method failed its comparison with measurements on such contacts. Against 8 published barriers of cleanly laid or reacted contacts on bare 6H-SiC, it was 0.39 eV off (root mean square), and 0.18 eV too high on average. Seven more, on oxygen-covered 3C-SiC, were 0.71 eV too low. Over all 15, the difference between two contacts was 0.51 eV off, which is worse than the 0.41 eV of predicting none, and had the right sign in only 12 of 23 pairs that differ by 0.2 eV or more. Most compounds, and interface energies, are unchecked. The calculated gaps are 0.11 to 0.14 eV under the measured ones in Hara's thesis (Kyoto University). So these values are this method's, and aren't known to be a real contact's.", "properties": {}}, "notes": ["with one cell, the barrier is that of the arrangement found, and another search could give a different one", "on this polar face the barrier is rough, as the potential's slope in the semiconductor's middle is followed in a straight line to the face", "every interface is clean and at 0 K; the search lets the outer 3 to 4 Å of each crystal mix, which for a reactive metal can take up most or all of the contact, as that may be only 11 Å thick", "the search is short and can miss the lowest arrangement, and the barriers have no image lowering or band bending", "the k-mesh is shifted to leave out the zone's centre, so states at a band's very edge aren't sampled; a negative barrier means that the Fermi level lies in the band, and its size is rough", "VASP supplied the band edges' small steps from the k-mesh to the true extrema, and the spin–orbit shift", "the search could add or remove outer atoms, so the element that meets the contact needn't be the one that usually ends this face"], "electron_barrier_eV": 1.05, "hole_barrier_eV": 1.86, "hse06_band_gap_eV": 2.91, "interface_energy_J_per_m2": 1.53, "interface_energy_with_no_reservoir_J_per_m2": 2.02, "values_are": "means over the cells", "cells_without_a_result": 0, "barrier_standard_error_eV": 0.27, "barrier_standard_error_is": "from the 0.27 eV by which such a contact's cells usually scatter", "chemical_potentials_against_the_elements_eV": {"Si": -0.36, "C": -0.36, "Ru": -0.32, "Ga": -0.32}, "cells": [{"contact_face": "(111)", "contact_strains_percent": [-4.0, -4.0], "area_angstrom2": 57.4, "formula": "C63Ga29Ru30Si72", "electron_barrier_eV": 1.05, "hole_barrier_eV": 1.86, "interface_energy_J_per_m2": 1.53, "rough_electron_barrier_at_the_opposite_face_eV": 1.17, "k_mesh": [4, 4, 1], "largest_force_eV_per_angstrom": 0.066, "relaxation_settled": true, "thickest_mixed_layer_angstrom": 1.3, "contact_atoms": 59, "contact_atoms_over_3.6_angstrom_from_the_semiconductors": 38, "structure_from_the_learned_potential": {"lattice_angstrom": [[-1.538, 7.993, 0.0], [-6.153, -5.329, 0.0], [-0.832, -0.396, 39.185]], "species": ["Ga", "Ga", "Ga", "Ga", "Ru", "Ru", "Ru", "Ru", "Ga", "Ga", "Ga", "Ga", "Ru", "Ru", "Ru", "Si", "Si", "Ru", "Si", "Ga", "Si", "Si", "Si", "Si", "Si", "C", "C", "C", "C", "C", "C", "C", "Si", "Si", "Si", "Si", "Si", "Si", "Si", "C", "C", "C", "C", "C", "C", "C", "Si", "Si", "Si", "Si", "Si", "Si", "Si", "C", "C", "C", "C", "C", "C", "C", "Si", "Si", "Si", "Si", "Si", "Si", "Si", "C", "C", "C", "C", "C", "C", "C", "Si", "Si", "Si", "Si", "Si", "Si", "Si", "C", "C", "C", "C", "C", "C", "C", "Si", "Si", "Si", "Si", "Si", "Si", "Si", "C", "C", "C", "C", "C", "C", "C", "Si", "Si", "Si", "Si", "Si", "Si", "Si", "C", "C", "C", "C", "C", "C", "C", "Si", "Si", "Si", "Si", "Si", "Si", "Si", "C", "C", "C", "C", "C", "C", "C", "Si", "Si", "Si", "Si", "Si", "Si", "Si", "C", "C", "C", "C", "C", "C", "C", "Si", "Si", "Si", "Si", "Si", "Si", "Si", "Ru", "Ru", "Si", "Ga", "Ga", "Ga", "Ga", "Ru", "Ru", "Ru", "Ru", "Ga", "Ga", "Ga", "Ga", "Ru", "Ru", "Ru", "Ru", "Ga", "Ga", "Ga", "Ga", "Ru", "Ru", "Ru", "Ru", "Ga", "Ga", "Ga", "Ga", "Ru", "Ru", "Ru", "Ru", "Ga", "Ga", "Ga", "Ga", "Ru", "Ru", "Ru", "Ru"], "cartesian_positions_angstrom": [[-3.974, 1.67, -17.101], [-0.899, 4.334, -17.059], [-3.187, -2.324, -17.042], [-0.145, 0.36, -17.002], [-3.141, 3.828, -16.128], [-6.301, 1.22, -16.006], [-2.45, -0.049, -15.976], [-5.526, -2.718, -15.928], [-5.47, 3.439, -15.389], [-2.551, 6.129, -15.273], [-4.694, -0.501, -15.255], [-1.681, 2.093, -15.046], [-1.224, 4.402, -13.94], [-0.108, 0.331, -13.908], [-3.962, 1.934, -13.772], [-6.235, 1.163, -13.728], [-5.265, -2.838, -13.656], [-4.264, 4.859, -13.658], [-5.794, 3.353, -12.451], [-2.149, 6.238, -12.388], [-1.886, 0.67, -12.383], [-2.891, 3.533, -12.345], [-5.951, -1.289, -12.132], [-3.225, -1.551, -12.108], [-4.402, 0.509, -12.066], [-6.097, 3.515, -10.533], [-1.573, 0.9, -10.467], [-3.039, 3.545, -10.43], [-1.597, 6.223, -10.398], [-6.143, -1.73, -10.336], [-4.588, 0.869, -10.271], [-3.113, -1.78, -10.269], [-6.14, -3.566, -9.897], [-6.182, 1.761, -9.817], [-4.602, 4.415, -9.795], [-1.55, 4.471, -9.753], [-1.553, -0.87, -9.738], [-3.055, 1.789, -9.738], [-4.616, -0.892, -9.621], [-6.144, -3.562, -7.951], [-6.162, 1.778, -7.903], [-4.614, 4.421, -7.895], [-1.545, 4.447, -7.87], [-3.064, 1.782, -7.861], [-1.546, -0.875, -7.857], [-4.621, -0.89, -7.785], [-6.152, -5.323, -7.255], [-1.521, 2.665, -7.253], [-4.619, 2.657, -7.245], [-4.618, -2.687, -7.242], [-3.086, 5.329, -7.24], [-6.168, 0.011, -7.219], [-3.072, 0.008, -7.205], [-4.618, -2.674, -5.349], [-6.161, 0.007, -5.335], [-3.076, 0.003, -5.327], [-4.616, 2.66, -5.35], [-0.0, 0.003, -5.355], [-1.529, 2.663, -5.354], [-3.083, 5.328, -5.347], [-6.152, -3.556, -4.717], [-1.541, 4.44, -4.72], [-4.619, -0.891, -4.72], [-6.156, 1.781, -4.717], [-1.537, -0.888, -4.718], [-3.073, 1.78, -4.718], [-4.618, 4.437, -4.719], [-6.153, -3.553, -2.831], [-1.538, 4.441, -2.831], [-4.615, -0.888, -2.831], [-6.153, 1.776, -2.831], [-1.538, -0.888, -2.831], [-3.077, 1.776, -2.831], [-4.615, 4.441, -2.831], [-1.538, 0.888, -2.204], [-3.077, 3.553, -2.204], [-6.153, -1.776, -2.204], [-1.538, 6.217, -2.204], [-3.077, -1.776, -2.204], [-4.615, 0.888, -2.204], [-6.153, 3.553, -2.204], [-1.538, 0.888, -0.317], [-3.077, 3.553, -0.317], [-6.153, -1.776, -0.317], [-1.538, 6.217, -0.317], [-3.077, -1.776, -0.317], [-4.615, 0.888, -0.317], [-6.153, 3.553, -0.317], [-4.615, -2.664, 0.314], [-6.153, 0.0, 0.314], [-3.077, 0.0, 0.314], [-4.615, 2.664, 0.314], [0.0, 0.0, 0.314], [-1.538, 2.664, 0.314], [-3.077, 5.329, 0.314], [-4.615, -2.664, 2.206], [-6.153, 0.0, 2.206], [-3.077, 0.0, 2.206], [-4.615, 2.664, 2.206], [0.0, 0.0, 2.206], [-1.538, 2.664, 2.206], [-3.077, 5.329, 2.206], [-1.538, 0.888, 2.831], [-3.077, 3.553, 2.831], [-6.153, -1.776, 2.831], [-1.538, 6.217, 2.831], [-3.077, -1.776, 2.831], [-4.615, 0.888, 2.831], [-6.153, 3.553, 2.831], [-1.537, 0.884, 4.72], [-3.074, 3.554, 4.72], [-6.156, -1.777, 4.724], [-1.538, 6.217, 4.722], [-3.078, -1.771, 4.724], [-4.618, 0.89, 4.721], [-6.152, 3.552, 4.725], [-6.154, -3.557, 5.348], [-1.538, 4.444, 5.349], [-4.622, -0.884, 5.347], [-6.156, 1.775, 5.352], [-1.536, -0.89, 5.349], [-3.075, 1.775, 5.336], [-4.611, 4.445, 5.341], [-3.072, 1.772, 7.225], [-4.604, 4.449, 7.23], [-1.54, 4.448, 7.239], [-6.155, -3.559, 7.242], [-4.632, -0.88, 7.244], [-1.536, -0.892, 7.248], [-6.154, 1.774, 7.254], [-4.605, 2.674, 7.841], [-4.612, -2.666, 7.839], [-3.081, -0.008, 7.845], [-1.538, 2.679, 7.859], [-7.69, 2.659, 7.883], [-3.063, 5.326, 7.894], [-6.179, 0.001, 7.908], [-4.592, 2.672, 9.691], [-4.617, -2.663, 9.725], [-3.078, -0.001, 9.72], [-1.529, 2.692, 9.739], [-3.055, 5.332, 9.804], [-7.682, 2.654, 9.817], [-6.213, -0.004, 9.844], [-3.022, 1.775, 10.298], [-4.655, -0.901, 10.318], [-6.162, -3.534, 10.333], [-4.619, 4.486, 10.373], [-1.548, -0.893, 10.395], [-6.094, 1.798, 10.402], [-1.582, 4.401, 10.65], [-4.428, 2.755, 11.904], [-3.217, -0.175, 11.968], [-6.256, -3.156, 12.583], [-3.39, 5.879, 12.921], [-5.435, -0.739, 12.986], [-6.441, 2.794, 13.161], [-2.496, 1.847, 13.192], [-1.665, 4.133, 13.158], [-4.143, -2.803, 13.734], [-0.98, 0.085, 13.973], [-4.736, 1.283, 14.194], [-3.993, 3.579, 14.732], [-3.272, -0.593, 14.85], [-7.149, 0.811, 14.817], [-6.35, -3.15, 15.109], [-6.301, 3.035, 15.802], [-3.239, 5.677, 15.656], [-5.617, -0.942, 15.702], [-2.534, 1.778, 15.82], [-4.032, -2.721, 16.646], [-0.953, -0.058, 16.667], [-4.824, 1.263, 16.792], [-1.729, 3.954, 16.762], [-7.136, 0.833, 17.601], [-4.041, 3.521, 17.615], [-6.337, -3.166, 17.644], [-3.255, -0.522, 17.545], [-6.343, 3.052, 18.53], [-3.276, 5.718, 18.522], [-5.572, -0.941, 18.511], [-2.505, 1.719, 18.53], [-1.737, 3.945, 19.448], [-4.8, 1.271, 19.433], [-0.977, -0.062, 19.415], [-4.03, -2.707, 19.439], [-7.115, 0.833, 20.298], [-4.043, 3.504, 20.35], [-6.343, -3.16, 20.306], [-3.274, -0.505, 20.36], [-2.472, 1.707, 21.266], [-5.586, -0.952, 21.307], [-3.257, 5.743, 21.297], [-6.382, 3.06, 21.269]]}, "structure_relaxed_in_r2scan": {"lattice_angstrom": [[-1.538, 7.993, 0.0], [-6.153, -5.329, 0.0], [-0.844, -0.338, 39.208]], "species": ["Ga", "Ga", "Ga", "Ga", "Ru", "Ru", "Ru", "Ru", "Ga", "Ga", "Ga", "Ga", "Ru", "Ru", "Ru", "Si", "Si", "Ru", "Si", "Ga", "Si", "Si", "Si", "Si", "Si", "C", "C", "C", "C", "C", "C", "C", "Si", "Si", "Si", "Si", "Si", "Si", "Si", "C", "C", "C", "C", "C", "C", "C", "Si", "Si", "Si", "Si", "Si", "Si", "Si", "C", "C", "C", "C", "C", "C", "C", "Si", "Si", "Si", "Si", "Si", "Si", "Si", "C", "C", "C", "C", "C", "C", "C", "Si", "Si", "Si", "Si", "Si", "Si", "Si", "C", "C", "C", "C", "C", "C", "C", "Si", "Si", "Si", "Si", "Si", "Si", "Si", "C", "C", "C", "C", "C", "C", "C", "Si", "Si", "Si", "Si", "Si", "Si", "Si", "C", "C", "C", "C", "C", "C", "C", "Si", "Si", "Si", "Si", "Si", "Si", "Si", "C", "C", "C", "C", "C", "C", "C", "Si", "Si", "Si", "Si", "Si", "Si", "Si", "C", "C", "C", "C", "C", "C", "C", "Si", "Si", "Si", "Si", "Si", "Si", "Si", "Ru", "Ru", "Si", "Ga", "Ga", "Ga", "Ga", "Ru", "Ru", "Ru", "Ru", "Ga", "Ga", "Ga", "Ga", "Ru", "Ru", "Ru", "Ru", "Ga", "Ga", "Ga", "Ga", "Ru", "Ru", "Ru", "Ru", "Ga", "Ga", "Ga", "Ga", "Ru", "Ru", "Ru", "Ru", "Ga", "Ga", "Ga", "Ga", "Ru", "Ru", "Ru", "Ru"], "cartesian_positions_angstrom": [[-3.948, 1.612, -17.11], [-0.861, 4.27, -17.081], [-3.165, -2.381, -17.088], [-0.12, 0.299, -16.995], [-3.134, 3.798, -16.111], [-6.269, 1.153, -16.017], [-2.434, -0.126, -15.939], [-5.484, -2.785, -15.926], [-5.45, 3.372, -15.372], [-2.5, 6.083, -15.263], [-4.676, -0.571, -15.243], [-1.649, 2.035, -15.12], [-1.209, 4.343, -13.899], [-0.058, 0.276, -13.907], [-3.904, 1.963, -13.739], [-6.181, 1.106, -13.737], [-5.296, -2.84, -13.652], [-4.298, 4.911, -13.692], [-5.783, 3.362, -12.452], [-2.15, 6.238, -12.392], [-1.883, 0.678, -12.406], [-2.923, 3.58, -12.333], [-5.936, -1.285, -12.107], [-3.255, -1.542, -12.113], [-4.379, 0.531, -12.06], [-6.098, 3.523, -10.528], [-1.575, 0.906, -10.472], [-3.046, 3.564, -10.425], [-1.605, 6.231, -10.393], [-6.146, -1.714, -10.319], [-4.593, 0.878, -10.264], [-3.128, -1.77, -10.272], [-6.144, -3.556, -9.897], [-6.186, 1.769, -9.815], [-4.607, 4.427, -9.79], [-1.558, 4.482, -9.746], [-1.56, -0.863, -9.74], [-3.055, 1.802, -9.745], [-4.621, -0.88, -9.611], [-6.146, -3.557, -7.946], [-6.165, 1.784, -7.899], [-4.617, 4.431, -7.889], [-1.549, 4.453, -7.862], [-3.066, 1.79, -7.862], [-1.552, -0.869, -7.855], [-4.624, -0.882, -7.778], [-6.156, -5.318, -7.256], [-1.524, 2.67, -7.255], [-4.619, 2.665, -7.249], [-4.62, -2.68, -7.242], [-3.089, 5.335, -7.24], [-6.172, 0.018, -7.221], [-3.075, 0.016, -7.208], [-4.62, -2.671, -5.347], [-6.163, 0.011, -5.334], [-3.076, 0.008, -5.327], [-4.617, 2.664, -5.35], [-0.001, 0.007, -5.354], [-1.53, 2.667, -5.353], [-3.085, 5.332, -5.346], [-6.154, -3.552, -4.718], [-1.543, 4.444, -4.721], [-4.62, -0.887, -4.721], [-6.156, 1.784, -4.718], [-1.538, -0.884, -4.719], [-3.075, 1.783, -4.719], [-4.619, 4.44, -4.72], [-6.153, -3.553, -2.831], [-1.538, 4.441, -2.831], [-4.615, -0.888, -2.831], [-6.153, 1.776, -2.831], [-1.538, -0.888, -2.831], [-3.077, 1.776, -2.831], [-4.615, 4.441, -2.831], [-1.538, 0.888, -2.204], [-3.077, 3.553, -2.204], [-6.153, -1.776, -2.204], [-1.538, 6.217, -2.204], [-3.077, -1.776, -2.204], [-4.615, 0.888, -2.204], [-6.153, 3.553, -2.204], [-1.538, 0.888, -0.317], [-3.077, 3.553, -0.317], [-6.153, -1.776, -0.317], [-1.538, 6.217, -0.317], [-3.077, -1.776, -0.317], [-4.615, 0.888, -0.317], [-6.153, 3.553, -0.317], [-4.615, -2.664, 0.314], [-6.153, 0.0, 0.314], [-3.077, 0.0, 0.314], [-4.615, 2.664, 0.314], [0.0, 0.0, 0.314], [-1.538, 2.664, 0.314], [-3.077, 5.329, 0.314], [-4.615, -2.664, 2.206], [-6.153, 0.0, 2.206], [-3.077, 0.0, 2.206], [-4.615, 2.664, 2.206], [0.0, 0.0, 2.206], [-1.538, 2.664, 2.206], [-3.077, 5.329, 2.206], [-1.538, 0.888, 2.831], [-3.077, 3.553, 2.831], [-6.153, -1.776, 2.831], [-1.538, 6.217, 2.831], [-3.077, -1.776, 2.831], [-4.615, 0.888, 2.831], [-6.153, 3.553, 2.831], [-1.538, 0.89, 4.716], [-3.074, 3.558, 4.718], [-6.155, -1.775, 4.72], [-1.536, 6.222, 4.72], [-3.078, -1.768, 4.72], [-4.616, 0.893, 4.718], [-6.151, 3.555, 4.722], [-6.154, -3.554, 5.345], [-1.536, 4.447, 5.347], [-4.622, -0.88, 5.345], [-6.152, 1.779, 5.352], [-1.536, -0.885, 5.345], [-3.075, 1.78, 5.339], [-4.611, 4.45, 5.34], [-3.073, 1.78, 7.226], [-4.605, 4.455, 7.225], [-1.536, 4.452, 7.232], [-6.156, -3.551, 7.235], [-4.629, -0.876, 7.238], [-1.535, -0.883, 7.238], [-6.149, 1.784, 7.251], [-4.603, 2.684, 7.849], [-4.615, -2.66, 7.84], [-3.08, -0.002, 7.842], [-1.538, 2.685, 7.864], [-7.688, 2.667, 7.88], [-3.061, 5.334, 7.882], [-6.176, 0.01, 7.906], [-4.593, 2.693, 9.706], [-4.628, -2.651, 9.726], [-3.084, -0.001, 9.721], [-1.534, 2.69, 9.742], [-3.053, 5.342, 9.781], [-7.68, 2.662, 9.806], [-6.204, 0.012, 9.839], [-3.033, 1.774, 10.307], [-4.653, -0.888, 10.311], [-6.167, -3.534, 10.344], [-4.619, 4.509, 10.362], [-1.537, -0.893, 10.381], [-6.099, 1.813, 10.405], [-1.586, 4.41, 10.643], [-4.445, 2.809, 11.915], [-3.162, -0.176, 11.96], [-6.286, -3.201, 12.605], [-3.446, 5.808, 12.909], [-5.388, -0.786, 12.948], [-6.468, 2.715, 13.152], [-2.509, 1.855, 13.211], [-1.629, 4.151, 13.168], [-4.196, -2.859, 13.77], [-1.02, 0.028, 14.0], [-4.732, 1.215, 14.227], [-4.008, 3.528, 14.68], [-3.283, -0.659, 14.903], [-7.154, 0.792, 14.876], [-6.359, -3.217, 15.132], [-6.281, 3.01, 15.772], [-3.238, 5.592, 15.615], [-5.649, -0.993, 15.659], [-2.538, 1.794, 15.842], [-4.033, -2.747, 16.657], [-0.952, -0.078, 16.67], [-4.824, 1.24, 16.818], [-1.723, 3.936, 16.814], [-7.139, 0.818, 17.611], [-4.044, 3.517, 17.636], [-6.316, -3.166, 17.667], [-3.251, -0.551, 17.509], [-6.335, 3.034, 18.55], [-3.28, 5.711, 18.553], [-5.552, -0.939, 18.534], [-2.498, 1.709, 18.538], [-1.73, 3.929, 19.465], [-4.768, 1.258, 19.458], [-0.983, -0.072, 19.394], [-4.029, -2.719, 19.465], [-7.106, 0.828, 20.297], [-4.028, 3.499, 20.377], [-6.346, -3.173, 20.333], [-3.25, -0.51, 20.381], [-2.456, 1.698, 21.357], [-5.565, -0.95, 21.331], [-3.23, 5.746, 21.355], [-6.384, 3.044, 21.299]]}}], "notes_on_the_results": {"notes": ["the search could add or remove atoms at the chemical potentials given, as if from a reservoir, and the interface energy includes what that gained; had the two crystals been their only source, with pure elements left over, the same cells would give 2.02 J/m², or less if those elements reacted in turn"]}, "run_times": ["structure search with the learned potential PET-MAD (194 atoms): 1,228 s on 16 vCPUs (AMD EPYC).", "r²SCAN relaxation in our DFT code (194 atoms): 211 s on 16 vCPUs (Intel Xeon).", "r²SCAN single point in our DFT code (194 atoms): 886 s on 16 vCPUs (AMD EPYC)."]}